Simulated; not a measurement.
{"material": "amorphous B₁O₁.₀₉N₀.₂₇ on monolayer MoS₂", "family": "amorphous insulators on monolayer channels", "design": {"channel": "MoS2", "host": "B", "guest": null, "share": 0.5, "nitrogen": 0.2}, "what": "one periodic stack of amorphous B₁O₁.₀₉N₀.₂₇ and monolayer MoS₂, with two interfaces", "formula": "Mo12B64H8N18O73S24", "method": "A stack is periodic, with one perfect trigonal prismatic sheet of 12 formula units between the two faces of a film of the insulator. The film was melted and quenched alone by the learned potential PET-MAD, with every mass set to 25 u, and four hydrogens on each face, which extra anions balance (two H₂O in an oxide). Restraints kept it within 21 Å, the anions apart, and each hydrogen on an anion near its face. That potential, with D3's dispersion, laid the sheet on the film and set the stack's height. Then r²SCAN+rVV10 relaxed its atoms for up to about eight steps at Γ, and r²SCAN at one other k-point lined up the sheet and the film's middle by the potentials at their atoms. The insulator's edges are medians over 6 cells of the glass alone, which PET-MAD quenched and r²SCAN relaxed. They are from PBE0 with 1/ε∞ of exact exchange, in one snapshot of PET-MAD's zero-point and 300 K vibrations. The sheet is cut from the 2H crystal, as r²SCAN+rVV10 relaxes that. Its edges are the free sheet's in HSE06, each moved as spin–orbit coupling moves r²SCAN's. The code is our DFT code, but for the crystal, the spin–orbit shifts and the glass's ε∞, which are VASP's.", "check_against_measurements": {"summary": "This method failed its check, against 20 barriers for holes by photoemission on MoS₂ and WS₂ of one or more layers. A change of insulator was 1.31 eV off (root mean square), where 0.5 was allowed and predicting no change gives 1.28. The values were 1.0 eV off, and the worst, one each of TiO₂ and ZnO, 2.5 eV. Three changes of channel on silica were 0.95 eV off, against 0.57. Six conduction edges by internal photoemission were from 0.4 eV too low to 1.4 eV too high. These figures are from before hydrogen was tethered to the anions in the melt. The channel's gap, which the barrier for electrons subtracts, is unchecked, as are the density, the permittivity and the bonds.", "properties": {}}, "caveats": ["The barriers rest on the dipoles of the film's faces, which the potential and the assumed amount of hydrogen set, and the standard errors leave that out. The potential feels no long-range field, and nothing keeps a film unpolarised. So a stack's barriers are for the film's middle, between faces whose own can differ by 2 eV. An insulator that is grown on a sheet may meet it quite differently, and its screening of the sheet's gap isn't included.", "A stack has a gap if r²SCAN gives it over 0.3 eV at its one k-point. The others are averaged in, and the mean is unsound if they are the majority.", "By our own rule, a cell is partly crystallised if its cations' strongest Bragg peak is over half a perfect crystal's. Glassy ones have 0.15 to 0.4 of it, and some lie between.", "The hybrid's gaps of these glasses can miss those of real films by about 2 eV either way. Silica's is 9.9 eV against a measured 8.9 (Afanas'ev and Stesmans, 2000).", "The quick quench leaves defects in some films, such as molecules of water, or silicon with under four anions."], "this_stack": {"electron_barrier_ev": 3.958, "hole_barrier_ev": 2.323, "r2scan_gap_at_one_k_point_ev": 1.615}, "mean_of_all_stacks": {"electron_barrier_ev": 3.092, "hole_barrier_ev": 3.188, "percent_with_a_gap": 93.75}, "partly_crystallised": false, "strongest_bragg_peak_of_the_cations": 0.153, "closest_pair_across_without_hydrogen": {"atoms": "S–O", "angstrom": 3.19}, "hydrogens_on_no_anion": 0, "quench_ps": 14.7, "structure_from_learned_potential": {"lattice_angstrom": [[11.0, 0.0, 0.0], [-5.5, 9.526, 0.0], [0.0, 0.0, 27.963]], "sites_fractional": [["Mo", 0.1666, 0.6613, 0.0606], ["S", 0.8338, 0.3278, 0.0065], ["S", 0.8341, 0.3293, 0.1171], ["Mo", 0.3329, 0.995, 0.061], ["S", 0.0001, 0.6621, 0.0053], ["S", 0.0007, 0.6631, 0.1164], ["Mo", 0.1666, 0.1623, 0.0608], ["S", 0.8335, 0.829, 0.0051], ["S", 0.8333, 0.8287, 0.1162], ["Mo", 0.333, 0.4951, 0.0607], ["S", 0.0002, 0.1626, 0.0053], ["S", 0.0005, 0.1617, 0.1168], ["Mo", 0.5, 0.828, 0.0608], ["S", 0.1658, 0.4942, 0.0055], ["S", 0.1673, 0.4958, 0.1166], ["Mo", 0.5001, 0.3297, 0.0606], ["S", 0.1666, 0.9956, 0.0053], ["S", 0.1662, 0.9955, 0.1165], ["Mo", 0.6666, 0.6621, 0.0606], ["S", 0.3332, 0.3289, 0.005], ["S", 0.3339, 0.3291, 0.1161], ["Mo", 0.8341, 0.9955, 0.0608], ["S", 0.4998, 0.6617, 0.005], ["S", 0.4999, 0.6615, 0.1163], ["Mo", 0.6671, 0.1615, 0.0614], ["S", 0.3334, 0.8288, 0.0053], ["S", 0.3326, 0.8277, 0.1163], ["Mo", 0.8336, 0.4956, 0.0611], ["S", 0.5009, 0.1623, 0.0055], ["S", 0.4997, 0.1634, 0.1163], ["Mo", 0.9998, 0.8287, 0.0607], ["S", 0.6674, 0.4957, 0.0051], ["S", 0.6663, 0.4961, 0.1164], ["Mo", 0.0008, 0.3284, 0.0615], ["S", 0.6673, 0.9957, 0.0054], ["S", 0.6672, 0.9945, 0.1165], ["O", 0.4018, 0.7594, 0.7438], ["N", 0.3547, 0.6518, 0.3926], ["B", 0.3834, 0.9456, 0.472], ["O", 0.4083, 0.409, 0.6231], ["O", 0.8615, 0.4486, 0.9063], ["O", 0.7885, 0.9566, 0.452], ["B", 0.7263, 0.4219, 0.6451], ["B", 0.3525, 0.2599, 0.6078], ["B", 0.913, 0.363, 0.8955], ["O", 0.1587, 0.9212, 0.3896], ["B", 0.3976, 0.5939, 0.4309], ["B", 0.8527, 0.1261, 0.8771], ["N", 0.9473, 0.7064, 0.3742], ["O", 0.8605, 0.1193, 0.6507], ["N", 0.664, 0.2742, 0.4393], ["B", 0.8105, 0.0285, 0.2676], ["B", 0.5023, 0.3342, 0.3128], ["N", 0.0602, 0.414, 0.8831], ["O", 0.2097, 0.1142, 0.7224], ["O", 0.3122, 0.7943, 0.6705], ["B", 0.4076, 0.8448, 0.707], ["B", 0.2419, 0.0221, 0.4211], ["B", 0.5678, 0.1851, 0.4747], ["O", 0.6997, 0.9965, 0.7491], ["N", 0.9532, 0.275, 0.3313], ["O", 0.2927, 0.4478, 0.5566], ["N", 0.668, 0.5132, 0.6283], ["O", 0.294, 0.9947, 0.4615], ["O", 0.8346, 0.2022, 0.5747], ["N", 0.0812, 0.3982, 0.257], ["N", 0.2599, 0.0007, 0.2745], ["O", 0.0309, 0.4164, 0.4939], ["O", 0.1494, 0.8041, 0.6212], ["B", 0.2174, 0.4488, 0.2371], ["O", 0.4519, 0.632, 0.6084], ["B", 0.8665, 0.759, 0.3768], ["O", 0.5067, 0.8091, 0.246], ["B", 0.4945, 0.5, 0.3685], ["O", 0.6564, 0.7023, 0.7558], ["N", 0.2435, 0.6849, 0.8921], ["O", 0.3665, 0.2351, 0.5631], ["B", 0.6353, 0.6673, 0.8032], ["B", 0.6693, 0.807, 0.6322], ["B", 0.9984, 0.0823, 0.8205], ["B", 0.3858, 0.6937, 0.2604], ["B", 0.3823, 0.3697, 0.2461], ["O", 0.8212, 0.2206, 0.8965], ["O", 0.9597, 0.1719, 0.4875], ["O", 0.4153, 0.7688, 0.5484], ["B", 0.0601, 0.5219, 0.711], ["B", 0.5416, 0.4927, 0.6505], ["B", 0.7303, 0.8873, 0.4104], ["O", 0.7484, 0.9883, 0.8738], ["O", 0.2641, 0.3533, 0.2286], ["O", 0.7516, 0.4256, 0.6924], ["B", 0.9732, 0.2111, 0.3735], ["N", 0.4918, 0.3837, 0.2667], ["O", 0.0838, 0.1913, 0.3816], ["B", 0.8968, 0.9049, 0.5908], ["B", 0.3086, 0.7561, 0.3917], ["O", 0.9149, 0.454, 0.2959], ["O", 0.5953, 0.5363, 0.8201], ["B", 0.8312, 0.0198, 0.7572], ["B", 0.9174, 0.4325, 0.4997], ["O", 0.5231, 0.0425, 0.4761], ["B", 0.2774, 0.4161, 0.7959], ["B", 0.9644, 0.1292, 0.6797], ["O", 0.0627, 0.6041, 0.2354], ["B", 0.0268, 0.7883, 0.6045], ["O", 0.6169, 0.1078, 0.3733], ["B", 0.0654, 0.3133, 0.4884], ["B", 0.0979, 0.3182, 0.8612], ["O", 0.6483, 0.7858, 0.6802], ["O", 0.7066, 0.2033, 0.7192], ["O", 0.3507, 0.5568, 0.7856], ["O", 0.9429, 0.0946, 0.7266], ["N", 0.4454, 0.4135, 0.4982], ["B", 0.7242, 0.875, 0.3433], ["O", 0.4083, 0.8964, 0.3833], ["O", 0.4523, 0.1916, 0.3186], ["B", 0.2014, 0.1523, 0.6769], ["O", 0.1216, 0.105, 0.8009], ["O", 0.5101, 0.9822, 0.7051], ["B", 0.5304, 0.4738, 0.4561], ["B", 0.6311, 0.4356, 0.8139], ["B", 0.0925, 0.777, 0.3848], ["O", 0.3432, 0.684, 0.3071], ["O", 0.4827, 0.2925, 0.8404], ["B", 0.5699, 0.9466, 0.2345], ["B", 0.312, 0.112, 0.3069], ["B", 0.3253, 0.451, 0.5049], ["O", 0.2593, 0.3235, 0.7602], ["O", 0.8766, 0.1717, 0.4095], ["O", 0.656, 0.7679, 0.8362], ["O", 0.3378, 0.8042, 0.4753], ["O", 0.3151, 0.5869, 0.2288], ["B", 0.8772, 0.1011, 0.451], ["B", 0.8613, 0.1146, 0.601], ["O", 0.789, 0.3467, 0.3653], ["O", 0.2299, 0.3727, 0.8415], ["N", 0.7722, 0.7795, 0.609], ["B", 0.7797, 0.6516, 0.6141], ["B", 0.6129, 0.6757, 0.7106], ["O", 0.8743, 0.4892, 0.4645], ["O", 0.6039, 0.8662, 0.606], ["O", 0.5263, 0.5406, 0.6927], ["B", 0.3774, 0.4987, 0.5925], ["O", 0.6644, 0.4955, 0.4513], ["O", 0.9479, 0.1358, 0.2628], ["B", 0.3813, 0.6288, 0.3447], ["N", 0.3712, 0.5996, 0.4817], ["B", 0.751, 0.9072, 0.8368], ["B", 0.4485, 0.3016, 0.5224], ["O", 0.1698, 0.5504, 0.7405], ["O", 0.7178, 0.403, 0.7995], ["B", 0.6925, 0.2377, 0.3929], ["B", 0.0203, 0.4891, 0.2633], ["B", 0.1607, 0.5569, 0.8879], ["B", 0.8836, 0.3587, 0.3323], ["O", 0.7458, 0.3301, 0.6178], ["O", 0.8947, 0.0242, 0.5791], ["B", 0.1933, 0.1789, 0.7618], ["N", 0.4779, 0.5256, 0.4178], ["O", 0.9066, 0.6596, 0.6063], ["B", 0.4866, 0.7584, 0.5852], ["O", 0.0694, 0.6084, 0.674], ["O", 0.5285, 0.2429, 0.5106], ["B", 0.5514, 0.9678, 0.3786], ["O", 0.1689, 0.7097, 0.3888], ["O", 0.5452, 0.4153, 0.354], ["B", 0.7993, 0.3401, 0.7117], ["O", 0.7131, 0.034, 0.2394], ["B", 0.7357, 0.4256, 0.4517], ["O", 0.4452, 0.5536, 0.3336], ["O", 0.3013, 0.1682, 0.6441], ["N", 0.7808, 0.8154, 0.3783], ["O", 0.8446, 0.4044, 0.542], ["O", 0.0954, 0.1729, 0.6604], ["O", 0.7758, 0.9204, 0.2991], ["O", 0.2173, 0.1498, 0.326], ["O", 0.0207, 0.9031, 0.588], ["O", 0.1975, 0.3417, 0.4833], ["B", 0.9993, 0.2652, 0.2832], ["O", 0.9407, 0.3958, 0.7192], ["N", 0.8633, 0.9748, 0.8014], ["B", 0.3736, 0.7196, 0.5019], ["N", 0.9926, 0.1715, 0.8578], ["O", 0.2628, 0.1532, 0.411], ["N", 0.6354, 0.8981, 0.3764], ["B", 0.3059, 0.624, 0.7552], ["O", 0.4918, 0.0009, 0.2171], ["B", 0.1762, 0.7334, 0.6563], ["B", 0.1898, 0.1643, 0.3722], ["B", 0.8098, 0.3123, 0.5787], ["B", 0.6417, 0.0623, 0.724], ["H", 0.1582, 0.9502, 0.2653], ["H", 0.0103, 0.6503, 0.2428], ["H", 0.5466, 0.0986, 0.2086], ["H", 0.3236, 0.9812, 0.2541], ["H", 0.32, 0.7825, 0.8976], ["H", 0.5111, 0.2335, 0.8568], ["H", 0.9289, 0.5473, 0.9044], ["H", 0.427, 0.3142, 0.8619]]}, "structure_after_r2scan": {"lattice_angstrom": [[11.0, 0.0, 0.0], [-5.5, 9.526, 0.0], [0.0, 0.0, 27.963]], "sites_fractional": [["Mo", 0.1718, 0.6418, 0.0678], ["S", 0.8386, 0.3083, 0.0121], ["S", 0.8388, 0.3085, 0.1239], ["Mo", 0.3387, 0.9752, 0.0681], ["S", 0.0049, 0.6419, 0.0121], ["S", 0.0052, 0.6417, 0.1238], ["Mo", 0.1719, 0.1418, 0.0679], ["S", 0.8386, 0.8087, 0.0122], ["S", 0.8385, 0.8087, 0.124], ["Mo", 0.3387, 0.4754, 0.0678], ["S", 0.0051, 0.1416, 0.012], ["S", 0.0055, 0.1421, 0.1238], ["Mo", 0.505, 0.8083, 0.0681], ["S", 0.172, 0.4753, 0.0119], ["S", 0.1712, 0.4747, 0.1235], ["Mo", 0.5058, 0.3086, 0.0677], ["S", 0.172, 0.9751, 0.0122], ["S", 0.172, 0.9754, 0.124], ["Mo", 0.6718, 0.642, 0.068], ["S", 0.3386, 0.3086, 0.012], ["S", 0.3397, 0.3087, 0.1233], ["Mo", 0.8386, 0.9753, 0.068], ["S", 0.5054, 0.6422, 0.0121], ["S", 0.505, 0.6415, 0.1239], ["Mo", 0.6719, 0.1418, 0.068], ["S", 0.3388, 0.8087, 0.0123], ["S", 0.338, 0.808, 0.1239], ["Mo", 0.8385, 0.4752, 0.0679], ["S", 0.5053, 0.1415, 0.012], ["S", 0.5055, 0.1424, 0.1238], ["Mo", 0.0052, 0.8086, 0.0681], ["S", 0.6722, 0.4758, 0.0121], ["S", 0.6718, 0.475, 0.1238], ["Mo", 0.0052, 0.3083, 0.0678], ["S", 0.6719, 0.9751, 0.0122], ["S", 0.6717, 0.9751, 0.1238], ["O", 0.423, 0.8098, 0.7555], ["N", 0.3469, 0.6249, 0.384], ["B", 0.36, 0.9158, 0.464], ["O", 0.4469, 0.4237, 0.6124], ["O", 0.8181, 0.4518, 0.9038], ["O", 0.7769, 0.9468, 0.4476], ["B", 0.7634, 0.4622, 0.6475], ["B", 0.3723, 0.2689, 0.6071], ["B", 0.8786, 0.3738, 0.8918], ["O", 0.1666, 0.8968, 0.3785], ["B", 0.3768, 0.5598, 0.4237], ["B", 0.8317, 0.1448, 0.8662], ["N", 0.9401, 0.6905, 0.3742], ["O", 0.9067, 0.1819, 0.6527], ["N", 0.6395, 0.2487, 0.4334], ["B", 0.7942, 0.0204, 0.267], ["B", 0.4392, 0.2553, 0.3117], ["N", 0.0278, 0.4297, 0.8856], ["O", 0.2402, 0.1636, 0.728], ["O", 0.3381, 0.8229, 0.6791], ["B", 0.4314, 0.8871, 0.7155], ["B", 0.2161, 0.9894, 0.415], ["B", 0.5427, 0.157, 0.468], ["O", 0.7299, 0.0279, 0.7398], ["N", 0.9261, 0.2599, 0.3284], ["O", 0.2962, 0.4458, 0.5546], ["N", 0.7074, 0.5503, 0.6246], ["O", 0.2676, 0.9637, 0.4559], ["O", 0.87, 0.2457, 0.575], ["N", 0.0802, 0.3933, 0.2596], ["N", 0.1743, 0.9381, 0.2705], ["O", 0.0196, 0.4106, 0.4917], ["O", 0.1842, 0.8551, 0.6318], ["B", 0.2115, 0.4273, 0.2387], ["O", 0.5124, 0.6408, 0.584], ["B", 0.8628, 0.7476, 0.375], ["O", 0.4905, 0.797, 0.2281], ["B", 0.4555, 0.4433, 0.3634], ["O", 0.659, 0.727, 0.7456], ["N", 0.2059, 0.702, 0.8965], ["O", 0.3602, 0.2194, 0.5638], ["B", 0.6555, 0.6902, 0.7917], ["B", 0.683, 0.8291, 0.6227], ["B", 0.0053, 0.1153, 0.8193], ["B", 0.3937, 0.6799, 0.2521], ["B", 0.3483, 0.3138, 0.2449], ["O", 0.7861, 0.2342, 0.8821], ["O", 0.9327, 0.1628, 0.4857], ["O", 0.4262, 0.7639, 0.5355], ["B", 0.0734, 0.5758, 0.7245], ["B", 0.5725, 0.5185, 0.6415], ["B", 0.7228, 0.8767, 0.4059], ["O", 0.7346, 0.0052, 0.8609], ["O", 0.2373, 0.3164, 0.2293], ["O", 0.7533, 0.4563, 0.695], ["B", 0.9448, 0.2009, 0.3716], ["N", 0.4501, 0.3057, 0.2638], ["O", 0.0567, 0.1842, 0.3814], ["B", 0.9284, 0.9473, 0.5958], ["B", 0.299, 0.7275, 0.3823], ["O", 0.9196, 0.4608, 0.2967], ["O", 0.6358, 0.5605, 0.8061], ["B", 0.8599, 0.0568, 0.7524], ["B", 0.9073, 0.4299, 0.4959], ["O", 0.4989, 0.0143, 0.4674], ["B", 0.2798, 0.4575, 0.8004], ["B", 0.008, 0.1882, 0.6814], ["O", 0.1112, 0.6278, 0.2501], ["B", 0.0637, 0.8383, 0.6122], ["O", 0.5961, 0.0884, 0.3653], ["B", 0.0454, 0.3012, 0.4879], ["B", 0.0768, 0.346, 0.8607], ["O", 0.6405, 0.8033, 0.6696], ["O", 0.7328, 0.2443, 0.7294], ["O", 0.3705, 0.5982, 0.7925], ["O", 0.9819, 0.1479, 0.7282], ["N", 0.4236, 0.3845, 0.4945], ["B", 0.7202, 0.8627, 0.3392], ["O", 0.3965, 0.8689, 0.3761], ["O", 0.3705, 0.1116, 0.319], ["B", 0.2386, 0.1996, 0.6814], ["O", 0.1369, 0.1475, 0.8053], ["O", 0.529, 0.0255, 0.7119], ["B", 0.5045, 0.4392, 0.4513], ["B", 0.668, 0.4589, 0.8012], ["B", 0.0871, 0.7515, 0.3771], ["O", 0.3815, 0.6869, 0.3004], ["O", 0.5771, 0.3424, 0.8389], ["B", 0.5452, 0.9369, 0.2377], ["B", 0.2299, 0.0407, 0.3068], ["B", 0.309, 0.43, 0.5016], ["O", 0.2715, 0.3668, 0.7655], ["O", 0.849, 0.1638, 0.4077], ["O", 0.6763, 0.7847, 0.8271], ["O", 0.3157, 0.7744, 0.4665], ["O", 0.3195, 0.5575, 0.2273], ["B", 0.8543, 0.0925, 0.4483], ["B", 0.8996, 0.1645, 0.6035], ["O", 0.7598, 0.3311, 0.3585], ["O", 0.211, 0.4157, 0.8434], ["N", 0.8032, 0.8161, 0.6081], ["B", 0.816, 0.6907, 0.6125], ["B", 0.6158, 0.6968, 0.6999], ["O", 0.8525, 0.462, 0.4576], ["O", 0.6166, 0.8768, 0.5919], ["O", 0.54, 0.5612, 0.6822], ["B", 0.4113, 0.5049, 0.5795], ["O", 0.6417, 0.4689, 0.4478], ["O", 0.9288, 0.1303, 0.2587], ["B", 0.3829, 0.6038, 0.3372], ["N", 0.3538, 0.5723, 0.4742], ["B", 0.7586, 0.9272, 0.8274], ["B", 0.4293, 0.2746, 0.5193], ["O", 0.1877, 0.6022, 0.7531], ["O", 0.7524, 0.4293, 0.7789], ["B", 0.6688, 0.2169, 0.3863], ["B", 0.0372, 0.4975, 0.2697], ["B", 0.1262, 0.5733, 0.8921], ["B", 0.8657, 0.3516, 0.3291], ["O", 0.8097, 0.3855, 0.6234], ["O", 0.9218, 0.0641, 0.5842], ["B", 0.2094, 0.2224, 0.7659], ["N", 0.4472, 0.4807, 0.4118], ["O", 0.9484, 0.7076, 0.6078], ["B", 0.5148, 0.7635, 0.5679], ["O", 0.0884, 0.6665, 0.6876], ["O", 0.5008, 0.2084, 0.5054], ["B", 0.5391, 0.9485, 0.3716], ["O", 0.1578, 0.6774, 0.3775], ["O", 0.4841, 0.339, 0.3521], ["B", 0.7999, 0.3949, 0.7319], ["O", 0.6865, 0.0268, 0.2455], ["B", 0.713, 0.3992, 0.4461], ["O", 0.4217, 0.5063, 0.3268], ["O", 0.334, 0.2017, 0.6496], ["N", 0.7762, 0.8039, 0.375], ["O", 0.8493, 0.4279, 0.5402], ["O", 0.1401, 0.2303, 0.6636], ["O", 0.7724, 0.9084, 0.2949], ["O", 0.145, 0.0905, 0.3258], ["O", 0.0571, 0.9555, 0.5993], ["O", 0.1743, 0.3186, 0.4862], ["B", 0.9832, 0.2567, 0.2816], ["O", 0.953, 0.459, 0.7344], ["N", 0.8808, 0.0014, 0.7965], ["B", 0.3636, 0.6982, 0.4922], ["N", 0.9786, 0.1988, 0.8538], ["O", 0.206, 0.1082, 0.4103], ["N", 0.6305, 0.8869, 0.371], ["B", 0.3255, 0.6732, 0.7656], ["O", 0.4567, 0.9893, 0.2358], ["B", 0.2025, 0.779, 0.6668], ["B", 0.1384, 0.1267, 0.3719], ["B", 0.8441, 0.3551, 0.5801], ["B", 0.6671, 0.1058, 0.7265], ["H", 0.0792, 0.9094, 0.2567], ["H", 0.0853, 0.6938, 0.2623], ["H", 0.498, 0.0871, 0.2446], ["H", 0.2411, 0.927, 0.2487], ["H", 0.2832, 0.7958, 0.9063], ["H", 0.6208, 0.291, 0.8518], ["H", 0.8845, 0.5459, 0.914], ["H", 0.5382, 0.3701, 0.8651]]}, "definitions": "The barrier for holes is the channel's valence edge less the insulator's, and that for electrons is the insulator's conduction edge less the channel's. By our own rule, the glass's valence edge passes over one filled level for every 20 anions, which in oxides usually puts it 0.2 to 0.7 eV under the highest, and with nitrogen can put it further. Its conduction edge passes over up to as many empty levels that are spread over fewer than ten atoms.", "run_times": ["r²SCAN and HSE06 on the channel in our DFT code, 2 runs (3 to 12 atoms): 8 to 30 s each on 16 vCPUs (AMD EPYC, Intel Xeon).", "melt, quench and vibrations of the glass with PET-MAD, 6 runs (137 atoms): 1,628 to 3,449 s each on 4 vCPUs (AMD EPYC, Intel Xeon).", "r²SCAN relaxation of the glass in our DFT code, 6 runs (137 atoms): 357 to 791 s each on 16 vCPUs (AMD EPYC, Intel Xeon).", "levels of the glass in our DFT code, once with HSE06 and twice with dielectric-dependent PBE0, 6 runs (137 atoms): 206 to 301 s each on 16 vCPUs (AMD EPYC).", "melt and quench of the film with PET-MAD, 16 runs (163 atoms): 1,850 to 3,178 s each on 4 vCPUs (AMD EPYC).", "relaxation of the sheet on the film with PET-MAD and D3, 16 runs (199 atoms): 278 to 2,195 s each on 4 vCPUs (AMD EPYC, Intel Xeon).", "r²SCAN+rVV10 relaxation of the stack in our DFT code, 16 runs (199 atoms): 59 to 230 s each on 16 vCPUs (AMD EPYC, Intel Xeon)."]}